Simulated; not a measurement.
{"material": "amorphous Al₃₉Hf₂₅Sr₂₁Y₁₅ oxide", "family": "amorphous high-κ oxides", "design": {"base": "Al", "second": "Hf", "second_percent": 25, "third": "Y", "third_percent": 15, "fourth": "Sr", "fourth_percent": 21, "nitrogen": 0}, "nominal_atomic_percent": {"Al": 15.48, "Hf": 9.92, "O": 60.32, "Sr": 8.33, "Y": 5.95}, "method": "One cell of this glass, which learned potentials quenched from the melt and DFT then relaxed. One cell's values scatter about the glass's. Springs kept the hot anions from pairing. So fast a quench leaves more disorder than a real glass has, and the composition may really crystallise or unmix. VASP then calculated the cells in r²SCAN+rVV10 at one k-point, without spin. A cell counts as relaxed if no force is over 0.15 eV/Å. A learned potential proposes how the ions follow a strain or a field, and directions in which it slides are pinned. That can leave one cell's modulus a fifth too high. The moduli are Voigt's averages, an upper bound. Neighbours are counted within 1.32 times the cation's usual distance to its three nearest anions, and their means are over the cations. The mean bond length averages each kind of bond's median. The formation energy is from the elements' crystals and molecules, whose runs had their own cutoff and k-meshes, with no correction. The electrons' responses are plain r²SCAN's. The spectrum is of independent electrons on a finer mesh, with the empty bands raised by HSE06's shift. Tauc's line is fitted where α is 30,000 to 200,000 per cm, and no gap is given where it ends well below the cells' lowest transitions. The index is at 633 nm, from ε∞ in a finite field, with that spectrum's dispersion.", "check_against_measurements": {"summary": "Against measurements on dense films and bulk glasses of oxides and oxynitrides, this method's mean error, and its root-mean-square error in a change, were: density 1% low and 5% (45 cases); Young's modulus 18% low and 21% (29 cases); index 1% high and 3% (34 cases); dielectric constant κ 3% low and 37% (76 cases); Tauc gap 13% low and 23% (31 cases, and 1 with no value). Over amorphous materials of all sorts, they were 1% high and 2% for 50 bond lengths, and 1% high and 13% for 53 coordination numbers. No formation energy or thermal conductivity was compared.", "properties": {"density": {"bar": "met", "least_change_taken_as_resolved": "12%"}, "Young's modulus": {"bar": "missed, with an error in a change of 21% (23% among films), against a bar of 11% and 64% for predicting no change", "least_change_taken_as_resolved": "26%"}, "refractive index": {"bar": "missed, with an error in a change of 4.1% among films, against a bar of 3.5% and 19% for predicting no change", "least_change_taken_as_resolved": "7%"}, "dielectric constant κ": {"bar": "missed, with an error in a change of 37% (45% among films), against a bar of 15% and 90% for predicting no change", "least_change_taken_as_resolved": "57%"}, "Tauc gap": {"bar": "missed, with an error in a change of 23%, against a bar of 9% and 39% for predicting no change", "least_change_taken_as_resolved": "26%"}, "mean bond length": {"bar": "missed, with an error in a change of 2.7% among films, against a bar of 2% and 22% for predicting no change", "least_change_taken_as_resolved": "4%"}, "mean coordination number": {"bar": "missed, with an error in a change of 13% (15% among films), against a bar of 10% and 69% for predicting no change", "least_change_taken_as_resolved": "17%"}}}, "atoms_in_the_cell": {"Al": 16, "Hf": 10, "O": 61, "Sr": 8, "Y": 6}, "density_g_per_cm3": 5.516, "youngs_modulus_gpa": 122.066, "mean_coordination": 5.5, "mean_bond_length_angstrom": 2.165, "formation_energy_ev_per_atom": -3.478, "bulk_modulus_gpa": 94.577, "shear_modulus_gpa": 47.5, "failures": [], "structure_from_the_learned_potential": {"cubic_cell_side_angstrom": 11.008, "positions_angstrom": {"Al": [[5.378, 2.132, 10.864], [3.729, 8.04, 0.981], [8.508, 4.583, 7.407], [7.56, 2.143, 5.025], [7.141, 7.259, 7.979], [6.418, 7.038, 4.808], [4.713, 7.16, 9.525], [6.126, 3.781, 2.376], [5.899, 8.845, 2.824], [1.874, 9.526, 2.937], [5.875, 4.514, 9.171], [0.689, 3.748, 2.599], [8.994, 7.626, 3.692], [3.97, 9.171, 5.125], [5.404, 0.442, 5.281], [4.367, 10.839, 1.076]], "Hf": [[10.03, 9.732, 1.286], [5.359, 3.907, 5.867], [1.43, 4.116, 5.492], [9.032, 4.654, 3.455], [10.133, 6.962, 8.849], [8.459, 9.853, 9.511], [2.144, 0.231, 6.061], [2.328, 6.19, 7.832], [1.525, 1.683, 0.601], [3.327, 4.838, 0.422]], "O": [[9.747, 5.795, 7.299], [3.43, 3.532, 5.532], [5.108, 0.404, 10.553], [0.442, 0.05, 0.513], [2.843, 9.279, 6.465], [0.525, 10.452, 6.893], [5.159, 5.638, 10.355], [5.418, 7.829, 1.49], [0.849, 2.002, 2.571], [5.224, 5.704, 5.015], [9.042, 8.017, 1.906], [0.914, 7.605, 8.062], [9.576, 5.919, 10.396], [1.171, 10.556, 4.215], [10.144, 8.732, 10.28], [0.617, 8.775, 2.044], [1.996, 4.525, 3.518], [5.457, 9.862, 5.977], [1.57, 4.242, 7.529], [5.964, 3.112, 4.024], [3.226, 0.825, 7.64], [4.956, 8.032, 4.125], [9.061, 3.355, 8.485], [3.791, 0.138, 4.605], [6.923, 0.466, 4.395], [6.573, 3.074, 9.92], [1.198, 2.023, 5.722], [2.526, 8.344, 4.094], [9.66, 8.624, 5.062], [10.722, 3.71, 4.395], [3.207, 9.582, 1.681], [7.325, 8.633, 3.829], [3.701, 8.372, 10.28], [8.868, 1.193, 5.939], [10.22, 4.291, 1.831], [4.534, 4.503, 2.101], [1.366, 1.853, 9.625], [3.276, 1.165, 1.316], [8.163, 10.434, 0.416], [7.801, 6.211, 4.076], [8.671, 8.139, 8.238], [10.245, 6.301, 3.565], [4.139, 6.938, 7.903], [6.303, 7.925, 9.374], [2.46, 5.563, 9.752], [7.155, 5.48, 8.311], [6.122, 2.253, 1.443], [3.959, 3.109, 10.461], [7.556, 4.659, 1.871], [5.868, 1.838, 6.223], [1.684, 3.81, 0.99], [2.852, 6.611, 1.505], [8.513, 2.502, 3.519], [7.625, 3.795, 6.05], [7.176, 10.341, 8.039], [9.495, 10.929, 2.779], [9.59, 0.281, 9.049], [5.645, 10.463, 2.226], [1.971, 6.165, 5.745], [6.895, 7.656, 6.348], [4.865, 3.982, 7.864]], "Sr": [[10.697, 1.871, 7.722], [8.941, 3.65, 10.881], [7.426, 1.668, 8.071], [3.486, 2.393, 3.339], [0.135, 6.568, 1.302], [7.4, 6.807, 0.573], [0.949, 10.092, 9.286], [4.759, 9.955, 8.365]], "Y": [[7.863, 9.742, 5.847], [0.742, 8.442, 5.695], [10.488, 1.26, 4.211], [2.989, 2.803, 8.456], [3.391, 6.237, 3.78], [7.508, 0.664, 2.272]]}}, "structure_relaxed_by_dft": {"cubic_cell_side_angstrom": 11.005, "positions_angstrom": {"Al": [[5.371, 2.13, 10.862], [3.71, 8.035, 0.987], [8.509, 4.599, 7.402], [7.545, 2.149, 5.019], [7.126, 7.264, 7.985], [6.427, 7.049, 4.811], [4.693, 7.153, 9.523], [6.124, 3.783, 2.381], [5.902, 8.835, 2.818], [1.869, 9.52, 2.937], [5.875, 4.513, 9.172], [0.682, 3.741, 2.593], [8.994, 7.621, 3.696], [3.969, 9.167, 5.115], [5.398, 0.447, 5.279], [4.366, 10.829, 1.077]], "Hf": [[10.027, 9.718, 1.288], [5.365, 3.913, 5.868], [1.428, 4.125, 5.483], [9.029, 4.65, 3.465], [10.136, 6.975, 8.852], [8.465, 9.851, 9.511], [2.139, 0.221, 6.048], [2.323, 6.187, 7.829], [1.521, 1.681, 0.609], [3.327, 4.838, 0.424]], "O": [[9.75, 5.809, 7.294], [3.437, 3.569, 5.505], [5.093, 0.402, 10.545], [0.442, 0.041, 0.527], [2.839, 9.271, 6.456], [0.515, 10.459, 6.892], [5.149, 5.633, 10.356], [5.401, 7.819, 1.489], [0.835, 1.995, 2.567], [5.243, 5.709, 5.013], [9.045, 7.999, 1.904], [0.919, 7.609, 8.063], [9.575, 5.93, 10.399], [1.169, 10.548, 4.217], [10.161, 8.739, 10.27], [0.612, 8.763, 2.052], [1.986, 4.517, 3.508], [5.452, 9.86, 5.964], [1.58, 4.239, 7.525], [5.976, 3.111, 4.028], [3.241, 0.825, 7.62], [4.959, 8.03, 4.126], [9.065, 3.364, 8.474], [3.786, 0.145, 4.598], [6.915, 0.473, 4.385], [6.57, 3.072, 9.921], [1.215, 2.026, 5.713], [2.532, 8.336, 4.086], [9.654, 8.632, 5.058], [10.712, 3.706, 4.401], [3.199, 9.579, 1.686], [7.326, 8.615, 3.825], [3.67, 8.358, 10.278], [8.858, 1.196, 5.934], [10.213, 4.293, 1.834], [4.528, 4.504, 2.112], [1.377, 1.829, 9.621], [3.272, 1.158, 1.31], [8.155, 10.416, 0.418], [7.811, 6.203, 4.095], [8.654, 8.13, 8.262], [10.258, 6.302, 3.58], [4.143, 6.919, 7.892], [6.278, 7.925, 9.374], [2.461, 5.57, 9.752], [7.159, 5.485, 8.321], [6.102, 2.255, 1.45], [3.955, 3.11, 10.463], [7.553, 4.662, 1.877], [5.877, 1.842, 6.221], [1.679, 3.802, 0.988], [2.842, 6.601, 1.508], [8.513, 2.507, 3.517], [7.626, 3.807, 6.045], [7.181, 10.335, 8.035], [9.487, 10.923, 2.777], [9.583, 0.303, 9.054], [5.647, 10.453, 2.22], [1.963, 6.17, 5.744], [6.899, 7.666, 6.353], [4.871, 3.972, 7.863]], "Sr": [[10.7, 1.878, 7.719], [8.94, 3.664, 10.865], [7.439, 1.664, 8.072], [3.488, 2.395, 3.334], [0.147, 6.557, 1.305], [7.395, 6.799, 0.573], [0.977, 10.103, 9.28], [4.767, 9.946, 8.348]], "Y": [[7.866, 9.753, 5.843], [0.74, 8.42, 5.685], [10.474, 1.253, 4.215], [2.992, 2.793, 8.454], [3.402, 6.219, 3.784], [7.505, 0.668, 2.268]]}}, "run_times": ["melt and quench on the learned potential PET-MAD-S 1.6 (with VASP's single points, to correct its pressure), 6 runs (96 to 103 atoms): 3,875 to 7,868 s each on 4 vCPUs (AMD EPYC, Intel Xeon).", "r²SCAN+rVV10 relaxation in VASP, 6 runs (96 to 103 atoms): 320 to 438 s each on 16 vCPUs (AMD EPYC).", "r²SCAN response to a field in VASP, 4 runs (96 to 103 atoms): 824 to 2,202 s each on 16 vCPUs (AMD EPYC, Intel Xeon).", "r²SCAN+rVV10 force constants in VASP, 4 runs (96 to 103 atoms): 535 to 939 s each on 16 vCPUs (AMD EPYC).", "r²SCAN+rVV10 elastic constants in VASP, 5 runs (96 to 103 atoms): 972 to 1,246 s each on 16 vCPUs (AMD EPYC, Intel Xeon).", "HSE06 levels in VASP, 4 runs (96 to 103 atoms): 161 to 272 s each on 16 vCPUs (AMD EPYC).", "r²SCAN optical spectrum in VASP, 4 runs (96 to 103 atoms): 512 to 910 s each on 16 vCPUs (AMD EPYC).", "r²SCAN+rVV10 elastic constants in VASP, with no result: 1,290 s on 16 vCPUs (AMD EPYC)."]}